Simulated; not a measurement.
{"formula": "Sc8As3Te4S", "space_group": "R-3m", "property": "electric field gradients and quadrupole couplings", "method": {"name": "r²SCAN", "program": "dft", "known_error": "In our tests on 74 crystals, 83 quadrupole couplings of various elements lay typically 10% from the measured ones, and within 25% four times in five, though small ones can be far off."}, "notes": ["The gradients are for atoms at rest. Vzz is the tensor's principal value of largest size. A coupling is the size of eQVzz/h, for the isotope's tabulated quadrupole moment Q (Stone, IAEA, INDC(NDS)-0833, 2021). A site's number counts its element's sites in the structure's order.", "Spin–orbit coupling is left out, which can move the gradients at and beside Te. In our tests it moved some heavy elements' by next to nothing, and Bi's in Bi₂Se₃ by over half."], "caution": "Some of these results are doubtful; see the notes after them.", "structure": {"cell": {"a": 7.907, "c": 19.982}, "sites": [["Sc", "6c", 0, 0, 0.2378], ["Sc", "18h", 0.1646, 0.8354, 0.5698], ["As", "9d", 0.5, 0, 0.5], ["Te", "3a", 0, 0, 0], ["Te", "9e", 0.5, 0, 0], ["S", "3b", 0, 0, 0.5]], "relaxed_in": "r²SCAN", "starting_structure": "a calculated one from the Alexandria database"}, "values": {"sites": {"Sc1": {"Vzz_1e21_V_per_m2": 0.25, "asymmetry": 0.0, "isotope": "45Sc", "quadrupole_coupling_size_MHz": 1.31, "highest_NQR_line_MHz": 0.28}, "Sc2": {"Vzz_1e21_V_per_m2": 1.14, "asymmetry": 0.31, "isotope": "45Sc", "quadrupole_coupling_size_MHz": 6.04, "highest_NQR_line_MHz": 1.28}, "As": {"Vzz_1e21_V_per_m2": -0.49, "asymmetry": 0.81, "Vzz_axis": "at 46° to its shortest bond (to Sc)", "isotope": "75As", "quadrupole_coupling_size_MHz": 3.7, "highest_NQR_line_MHz": 2.04}, "Te1": {"Vzz_1e21_V_per_m2": 4.45, "asymmetry": 0.0}, "Te2": {"Vzz_1e21_V_per_m2": 5.78, "asymmetry": 0.24}, "S": {"Vzz_1e21_V_per_m2": -0.37, "asymmetry": 0.0, "isotope": "33S", "quadrupole_coupling_size_MHz": 0.625, "highest_NQR_line_MHz": 0.313}}}, "ground_state": {"method": "r²SCAN", "program": "dft", "energy_above_hull_meV_per_atom": 45, "magnetic_order": "none"}, "notes_on_the_results": {"notes": ["By Löwdin's projections, As's p orbital along the axis of Vzz holds 1.39 electrons, and the two across it 1.40 each on average. These counts move charge from anions to cations, so they compare only between sites with like neighbours, and to about 0.03 electron. In our tests an imbalance of under 0.2 electron followed the gradient poorly.", "At Sc1, Sc2, Te1, Te2 and S, a coarser mesh of k-points may change the gradient by up to a quarter, or by 0.04 × 10²¹ V/m² where it is small.", "Where the asymmetry is near 1, Vzz's sign and axis say little."]}, "run_times": {"this_property": ["r²SCAN single point with electric field gradients, 2 runs (16 atoms): 12 s (320 k-points) and 17 s (8×8×8 k-mesh) on 16 vCPUs.", "r²SCAN single point (16 atoms, 700 k-points): 27 s on 16 vCPUs (AMD EPYC).", "Together these used 15 vCPU-minutes."]}}